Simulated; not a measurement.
{"formula": "Zr4MoZn3", "space_group": "P4/mmm", "property": "relaxed structure and formation energy", "method": {"name": "r²SCAN", "program": "dft", "known_error": "On alloys and other crystals with few anions or none in our tests, it missed measured formation enthalpies by 0.05 eV per atom and volumes by 1.5% on average. Its competing phases and elements may have used any of our builds. Put on one zero, their energies agreed within 0.13 meV per atom in nine of ten, but about one magnetic run in fifty ended in another state."}, "notes": ["A learned potential took the relaxation's first steps, and DFT finished it. No distortion of lower symmetry was looked for, except any that an order of spins or orbitals brings, so the crystal may be unstable against one.", "The hull is built from a list of measured and predicted phases of these elements, in the same method. Most of those were relaxed by a learned potential and then loosely by DFT, which in a few left the potential's cell as it was.", "In our tests the cohesive energies of 22 transition metals missed by 0.4 eV per atom on average, and a compound carries its elements' errors in proportion.", "The states at the Fermi level are averaged over about 0.1 eV.", "A label such as Zr1 counts that element's sites, in the structure's order.", "The formation energy is relative to ω-Zr (lower in r²SCAN than its usual form), bcc Mo and hcp Zn.", "Our list of phases has no other structure of this formula, so none was compared."], "structure": {"cell": {"a": 3.377, "c": 13.011}, "sites": [["Zr", "2g", 0, 0, 0.1205], ["Zr", "2g", 0, 0, 0.3743], ["Mo", "1c", 0.5, 0.5, 0], ["Zn", "1d", 0.5, 0.5, 0.5], ["Zn", "2h", 0.5, 0.5, 0.2488]], "relaxed_in": "r²SCAN", "before_relaxation": {"source": "a calculated one from the Alexandria database", "space_group": "P4/mmm", "cell": {"a": 3.396, "c": 13.053}, "sites": [["Zr", "2g", 0, 0, 0.1202], ["Zr", "2g", 0, 0, 0.374], ["Mo", "1c", 0.5, 0.5, 0], ["Zn", "1d", 0.5, 0.5, 0.5], ["Zn", "2h", 0.5, 0.5, 0.2489]]}}, "values": {"formation_energy_eV_per_atom": -0.255, "energy_above_hull_meV_per_atom": 11, "cohesive_energy_eV_per_atom": 4.36, "band_gap_eV": 0.0, "states_at_fermi_level_per_eV_per_atom": 0.61, "unenhanced_sommerfeld_coefficient_mJ_per_K2_per_mol_of_atoms": 1.43, "density_g_per_cm3": 7.35, "volume_Å3_per_atom": 18.54, "magnetic_order": "none", "dimensions_of_bonding": 3, "is_polar": false, "nearest_neighbours_Å": {"Zr–Mo": 2.86, "Zr–Zn": 2.89}, "neighbours": {"Zr1": "4 Mo at 2.86 Å, 4 Zn at 2.91 Å and 6 Zr (1 at 3.13, 1 at 3.30 and 4 at 3.38 Å)", "Zr2": "8 Zn at 2.89 Å and 6 Zr (1 at 3.27, 1 at 3.30 and 4 at 3.38 Å)", "Mo": "8 Zr at 2.86 Å, 2 Zn at 3.24 Å and 4 Mo at 3.38 Å", "Zn1": "8 Zr at 2.89 Å and 2 Zn at 3.27 Å", "Zn2": "8 Zr (4 at 2.89 and 4 at 2.91 Å), 1 Mo at 3.24 Å and 1 Zn at 3.27 Å"}, "lowest_mixture_of_other_formulas": [{"formula": "Zr6MoZn5", "space_group": "Cmmm", "share_of_atoms": 0.9, "formation_energy_eV_per_atom": -0.285, "structure_is_from": "Alexandria"}, {"formula": "ZrMo2", "space_group": "Fd-3m", "share_of_atoms": 0.075, "formation_energy_eV_per_atom": -0.13, "structure_is_from": "the Materials Project"}, {"formula": "Zr", "share_of_atoms": 0.025}], "energy_above_that_mixture_meV_per_atom": 11}, "notes_on_the_results": {"notes": ["The relaxed crystal is itself among the listed phases, one from Alexandria.", "No lower state came from starting with parallel or opposed spins."]}, "run_times": {"relaxation_and_ground_state": ["The learned potential PET-MAD, first guess at the structure, which DFT may not use (8 atoms): 13 s on 4 vCPUs (AMD EPYC).", "r²SCAN single point, 9 runs: from 8 s (8 atoms, 256 k-points, light settings) to 21 s (16 atoms, 128 k-points, spin-polarised, light settings) on 4 vCPUs (AMD EPYC), summing to 2.3 min.", "r²SCAN single point (16 atoms, 128 k-points, spin-polarised, light settings): 12 s on 16 vCPUs (AMD EPYC).", "r²SCAN relaxation (8 atoms, 256 k-points, 6 steps): 22 s on 4 vCPUs (AMD EPYC).", "r²SCAN single point with band energies (8 atoms, 288 k-points, bands at 169 k-points): 7 s on 16 vCPUs (AMD EPYC).", "Together these used 17 vCPU-minutes."]}}